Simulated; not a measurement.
{"formula": "PbLa2F8", "space_group": "C2/m", "property": "spin–orbit splittings at the band edges", "method": {"name": "r²SCAN with spin–orbit coupling", "program": "dft", "known_error": "In our tests on 11 semiconductors with no atom heavier than tellurium, r²SCAN's split-off energies were typically 5% under the measured ones (in Carrier and Wei, arXiv:cond-mat/0403409), while its gaps are usually too narrow, and its spin splittings have had only one test against measurement (Sakano et al., arXiv:1205.3005)."}, "notes": ["The bands, and so the gap, were made self-consistent with spin–orbit coupling, with no atom moved.", "The crystal has an inversion, which with time reversal keeps every level twofold, so no band's spins are split.", "Coordinates of k are in the reciprocal axes of the conventional cell.", "The remaining notes are on the crystal's structure and ground state.", "Without spin–orbit coupling, the gap in r²SCAN of a halide of Tl or Pb is typically about 10% too narrow.", "With spin–orbit coupling a gap in r²SCAN is usually too narrow, so it needn't be nearer the real one than the gap without."], "structure": {"cell": {"a": 14.453, "b": 4.025, "c": 5.911, "beta": 112.4}, "sites": [["Pb", "2a", 0, 0, 0], ["La", "4i", 0.3281, 0, 0.3262], ["F", "4i", 0.0995, 0, 0.4555], ["F", "4i", 0.176, 0, 0.9542], ["F", "4i", 0.2927, 0, 0.688], ["F", "4i", 0.4735, 0, 0.229]], "relaxed_in": "r²SCAN", "starting_structure": "a calculated one from the Materials Project"}, "values": {"r²SCAN_gap_without_the_coupling_eV": 5.91, "r²SCAN_gap_with_the_coupling_eV": 5.39, "valence_top_at": "near k = (0.08, 0.5, 0)", "conduction_bottom_at": "near k = (0.08, 0.5, 0)", "valence_spin_splitting_meV": 0, "valence_spin_splitting_coefficient_α_eV_Å": 0, "conduction_spin_splitting_meV": 0, "conduction_spin_splitting_coefficient_α_eV_Å": 0}, "ground_state": {"method": "r²SCAN", "program": "dft", "energy_above_hull_meV_per_atom": 22, "magnetic_order": "none"}, "notes_on_the_results": {"notes": ["Without the coupling, the conduction edge at the zone-boundary point k = (1, 0, 0) has three levels within 159 meV. With it, the second pair of levels there lies 572 meV higher than the first, and the third 594 meV higher. The closest fit to one threefold level has a split-off energy of 568 meV. That doesn't count as a value, since without the coupling another level lies only 21 meV beyond them, and may be among those pairs.", "Without the coupling, the valence edge isn't a threefold level that lies clear of the other bands, so it gets no split-off energy.", "The remaining notes are on the crystal's structure and ground state.", "The crystal's relaxation began in space group P1 with 11 atoms in the primitive cell, and ended within 0.03 Å of the higher symmetry of space group C2/m."]}, "run_times": {"this_property": ["r²SCAN+SOC single point with band energies (11 atoms, 64 k-points, with a search for the band edges over many further k-points): 21 s on 16 vCPUs (Intel Xeon)."]}}